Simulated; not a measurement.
{"material": "amorphous SiO₂/largely crystalline HfO₂ with an oxide layer of 75% Y and 25% Ga", "family": "dipole layers between amorphous silica and largely crystalline hafnia", "design": {"dopant": "Ga", "codopant": "Y", "share": 75}, "added_cations_1e14_per_cm2": {"Ga": 1.81, "Y": 5.44}, "method": "Learned potentials made this structure. NEP89 quenched the two films, and PET-MAD relaxed them, and then, with every mass set to 25 u, melted the middle of the stack at 5000 K, held it at 3200 K for 4.5 ps, cooled it to 1400 K in 9 ps and then to 100 K, and relaxed it. r²SCAN at 500 eV (PAW, Γ point, dipole correction) then relaxed it for up to 12 steps, towards 0.12 eV/Å. Atoms tagged 0 stayed where the potentials put them, and those tagged 2 moved as one body. The undoped stacks' and crystalline oxides' values were calculated beforehand in the DFT code, with the same PAW files. A threshold shift is the vacuum step of a blank, which is the same stack with a layer of HfO₂, less this stack's.", "check_against_measurements": "This method missed its check: for six elements, differences between mean shifts were 0.32 V off, where 0.25 was allowed and predicting no change gives 0.44. That supports a large change's direction, and not its size. The other quantities are unchecked. No measured shift was compared for Ga. Measured with Y alone, in other stacks: −0.14 V for 0.1 nm of its oxide, and −0.22 V for 0.7 nm (Zheng et al., IEEE Transactions on Electron Devices, 2022).", "limits": "There is no silicon channel, gate metal or fixed charge, and the layer was put at the interface by hand. The potentials have no explicit long-range electrostatics. PET-MAD's energies favour large dipoles more than r²SCAN's do, so it probably exaggerates differences between layers. The slab's free faces can set its gap. The melt's height is fixed by an assumed volume for each oxide, which the added thickness mostly repeats.", "note": "This is one small glass. Its step scatters from glass to glass by 0.6 to 1.2 V, depending on the layer, so only the mean of many is a prediction. A state's shares are as the DFT code divides it among the atoms, and another division would give other shares.", "zero_of_the_shifts": "The blank only adds HfO₂ to HfO₂, which should shift nothing, yet its vacuum step lies 0.26 ± 0.05 V from that of the stack with no layer, for an unknown cause. So the zero of these shifts is unsure by about that much, and those from the blank were mostly more negative than the measured ones. This layer's mean shift is negative from the blank and positive from the stack with no layer, so the calculation doesn't show which way it moves a threshold.", "threshold_shift_of_all_cells_V": {"mean": -0.229, "standard_error": 0.067, "cells": 128, "mean_from_the_stack_with_no_layer": 0.036}, "r2SCAN": {"vacuum_step_hafnia_less_silica_eV": -0.578, "slab_gap_eV": 4.419, "highest_filled_state_shares": {"O": 0.95, "Si": 0.0, "Hf": 0.04, "Y": 0.0, "Ga": 0.0}, "lowest_empty_state_shares": {"O": 0.41, "Si": 0.0, "Hf": 0.58, "Y": 0.01, "Ga": 0.0}, "threshold_shift_V": -1.277, "largest_force_left_eV_per_angstrom": 0.054, "dopants": {"Ga": {"effective_coordination_number": 3.96, "oxygen_bond_angstrom": 1.842, "share_of_its_oxygens_on_Si": 0.29, "share_of_its_oxygens_on_Hf": 0.86}, "Y": {"effective_coordination_number": 5.75, "oxygen_bond_angstrom": 2.301, "share_of_its_oxygens_on_Si": 0.57, "share_of_its_oxygens_on_Hf": 0.57}}, "Si_O_Si_bridges": 40, "oxygens_on_one_Si": 16, "O_O_bonds": 0}, "structure_from_the_learned_potentials": {"cell_angstrom": [10.5, 10.5, 29.0], "elements": "O O O O O O O O O O Si O O Si O Si O Si Si Si O O Si O Si Si O O O O O O O O O Si Si Si Si O O O O Si Si Si Si O O O O O O Si O Si Si Si O Si Si O O O Si O O O O O O O Hf O O Hf O O O Hf Hf O Hf O Hf Hf Hf Hf O Hf O O Hf O O O Hf Hf Hf O O O O O O O O O O O O Hf Hf O Hf Hf O O O Hf O O Hf O O O O O Hf O O O O O O Hf O O Hf O O O O Hf O O O Y Y Y O O O O Y O Y Y Ga O O O O Ga", "tags": "00000010100110011001011100111000000101111111001101010010101110101011111111121122221111221121212211222221111222121122121111112121212212212211222211111111111111111111", "positions_angstrom": [[5.554, 1.892, 6.203], [6.562, 4.452, 5.695], [10.26, 9.547, 7.641], [0.335, 1.472, 8.76], [4.855, 10.169, 7.568], [3.696, 0.195, 5.227], [8.737, 6.228, 11.415], [0.95, 10.071, 5.314], [4.069, 0.591, 11.847], [6.982, 8.707, 7.669], [5.445, 3.518, 6.498], [1.299, 8.477, 12.278], [3.43, 2.977, 11.686], [2.313, 3.588, 6.131], [0.058, 5.784, 7.906], [3.591, 7.031, 9.611], [2.56, 6.442, 13.634], [0.138, 5.9, 6.292], [1.889, 1.726, 8.363], [2.41, 8.016, 13.39], [4.656, 7.613, 8.473], [2.434, 5.985, 9.072], [4.481, 4.578, 15.422], [8.105, 4.086, 9.835], [2.177, 0.62, 5.687], [10.296, 10.442, 8.969], [5.923, 4.341, 11.783], [9.502, 1.438, 13.481], [9.109, 3.788, 12.31], [8.821, 9.131, 5.61], [3.919, 3.954, 6.04], [5.776, 3.847, 8.087], [0.394, 7.495, 5.942], [2.238, 0.575, 7.296], [6.264, 9.827, 5.427], [7.504, 10.104, 10.575], [7.304, 8.705, 6.055], [2.765, 1.52, 11.328], [1.319, 8.506, 10.656], [2.826, 4.583, 15.554], [8.744, 10.44, 9.565], [6.254, 5.887, 9.777], [2.839, 8.371, 10.131], [0.803, 5.915, 9.319], [7.601, 5.665, 6.138], [6.919, 4.729, 8.891], [9.722, 3.042, 13.642], [7.132, 0.833, 11.574], [7.612, 5.646, 7.76], [4.141, 6.299, 10.979], [9.173, 5.46, 5.691], [9.176, 3.364, 15.147], [2.057, 3.175, 7.679], [10.387, 9.056, 6.098], [0.779, 3.552, 13.814], [5.102, 0.3, 6.084], [5.689, 5.824, 11.284], [5.566, 8.991, 8.433], [0.432, 7.318, 10.039], [4.122, 10.329, 13.337], [9.13, 4.703, 10.975], [7.103, 7.134, 5.6], [4.73, 6.218, 15.416], [1.957, 2.213, 5.265], [7.962, 7.363, 12.289], [1.336, 4.87, 5.781], [6.13, 9.535, 9.869], [0.725, 9.871, 10.135], [1.497, 1.116, 12.166], [0.167, 4.787, 10.336], [2.762, 1.506, 9.696], [8.04, 8.912, 11.649], [3.354, 8.139, 18.795], [0.77, 5.96, 16.431], [10.157, 8.644, 19.188], [1.271, 7.263, 22.24], [1.802, 7.073, 19.901], [4.933, 4.54, 19.615], [8.27, 5.897, 23.716], [10.021, 4.598, 23.345], [4.773, 2.014, 22.243], [4.773, 5.894, 23.713], [8.01, 8.503, 18.596], [9.729, 2.87, 17.718], [9.672, 3.589, 19.515], [0.37, 6.953, 18.274], [6.519, 9.846, 23.342], [6.524, 4.601, 23.343], [6.572, 1.888, 18.029], [4.929, 2.99, 18.259], [6.519, 8.374, 21.951], [0.669, 4.938, 19.074], [1.27, 2.012, 22.245], [3.251, 6.09, 17.92], [1.27, 8.703, 23.766], [8.269, 0.644, 23.72], [6.788, 0.735, 19.64], [9.988, 0.054, 19.705], [10.019, 9.848, 23.343], [3.022, 3.123, 21.959], [10.021, 3.124, 21.957], [8.268, 8.703, 23.763], [4.774, 3.454, 23.77], [3.952, 1.25, 17.685], [9.004, 0.146, 17.93], [4.704, 7.187, 20.074], [4.648, 3.752, 14.043], [4.767, 0.644, 23.715], [10.021, 8.373, 21.953], [3.021, 8.375, 21.953], [5.608, 0.195, 13.844], [8.27, 7.262, 22.238], [2.87, 5.177, 19.624], [8.178, 9.831, 20.213], [4.77, 7.262, 22.239], [3.022, 4.598, 23.345], [0.963, 1.693, 20.028], [1.272, 5.893, 23.714], [8.519, 1.874, 20.132], [6.513, 5.845, 19.639], [0.607, 1.51, 15.886], [1.74, 8.071, 17.437], [2.521, 6.824, 15.997], [4.237, 8.452, 16.904], [8.272, 3.455, 23.77], [5.312, 3.951, 16.609], [10.018, 5.845, 21.758], [7.348, 1.061, 15.497], [8.271, 2.011, 22.245], [2.867, 3.276, 18.853], [1.27, 3.452, 23.773], [3.013, 0.596, 21.759], [9.16, 7.545, 17.123], [3.021, 5.847, 21.759], [10.016, 0.596, 21.76], [2.914, 1.212, 19.487], [4.77, 8.702, 23.766], [6.518, 0.596, 21.759], [9.133, 1.371, 16.333], [4.862, 1.676, 20.121], [1.268, 0.643, 23.717], [6.522, 5.846, 21.756], [6.524, 3.125, 21.956], [3.019, 9.849, 23.344], [8.018, 7.194, 20.095], [3.828, 8.747, 13.067], [2.526, 9.838, 19.306], [2.637, 4.337, 13.156], [0.971, 0.245, 14.192], [7.824, 10.462, 13.65], [6.88, 8.691, 15.755], [6.617, 6.909, 17.934], [9.473, 9.874, 15.113], [6.297, 9.708, 18.423], [5.516, 2.395, 12.41], [1.822, 8.486, 14.817], [5.563, 0.152, 16.448], [0.727, 3.733, 16.2], [8.718, 8.234, 15.49], [8.542, 7.557, 13.772], [8.01, 4.548, 19.425], [6.39, 6.939, 12.242], [3.151, 0.468, 14.424], [5.709, 7.427, 16.436]]}, "structure_after_r2SCAN": {"cell_angstrom": [10.5, 10.5, 29.0], "elements": "O O O O O O O O O O Si O O Si O Si O Si Si Si O O Si O Si Si O O O O O O O O O Si Si Si Si O O O O Si Si Si Si O O O O O O Si O Si Si Si O Si Si O O O Si O O O O O O O Hf O O Hf O O O Hf Hf O Hf O Hf Hf Hf Hf O Hf O O Hf O O O Hf Hf Hf O O O O O O O O O O O O Hf Hf O Hf Hf O O O Hf O O Hf O O O O O Hf O O O O O O Hf O O Hf O O O O Hf O O O Y Y Y O O O O Y O Y Y Ga O O O O Ga", "tags": "00000010100110011001011100111000000101111111001101010010101110101011111111121122221111221121212211222221111222121122121111112121212212212211222211111111111111111111", "positions_angstrom": [[5.554, 1.892, 6.203], [6.562, 4.452, 5.695], [10.26, 9.547, 7.641], [0.335, 1.472, 8.76], [4.855, 10.169, 7.568], [3.696, 0.195, 5.227], [8.748, 6.178, 11.45], [0.95, 10.071, 5.314], [4.318, 0.558, 11.809], [6.982, 8.707, 7.669], [5.445, 3.518, 6.498], [1.157, 8.312, 12.19], [3.571, 2.904, 11.65], [2.313, 3.588, 6.131], [0.058, 5.784, 7.906], [3.559, 7.052, 9.588], [2.504, 6.378, 13.533], [0.138, 5.9, 6.292], [1.889, 1.726, 8.363], [2.336, 7.945, 13.238], [4.656, 7.613, 8.473], [2.421, 5.972, 9.08], [4.605, 4.552, 15.338], [8.095, 4.075, 9.844], [2.177, 0.62, 5.687], [10.296, 10.442, 8.969], [5.903, 4.416, 11.789], [9.694, 1.374, 13.487], [9.179, 3.707, 12.283], [8.821, 9.131, 5.61], [3.919, 3.954, 6.04], [5.776, 3.847, 8.087], [0.394, 7.495, 5.942], [2.238, 0.575, 7.296], [6.264, 9.827, 5.427], [7.524, 10.128, 10.481], [7.304, 8.705, 6.055], [2.957, 1.427, 11.314], [1.243, 8.483, 10.595], [2.95, 4.524, 15.461], [8.713, 10.506, 9.443], [6.261, 5.904, 9.754], [2.76, 8.385, 10.048], [0.792, 5.907, 9.309], [7.601, 5.665, 6.138], [6.919, 4.729, 8.891], [9.876, 2.987, 13.605], [7.234, 0.837, 11.525], [7.612, 5.646, 7.76], [4.132, 6.346, 10.95], [9.173, 5.46, 5.691], [9.307, 3.33, 15.088], [2.057, 3.175, 7.679], [10.387, 9.056, 6.098], [0.934, 3.437, 13.735], [5.102, 0.3, 6.084], [5.676, 5.883, 11.251], [5.566, 8.991, 8.433], [0.357, 7.334, 9.916], [4.328, 10.113, 13.198], [9.15, 4.666, 10.98], [7.103, 7.134, 5.6], [4.823, 6.173, 15.132], [1.957, 2.213, 5.265], [7.969, 7.404, 12.174], [1.336, 4.87, 5.781], [6.112, 9.581, 9.845], [0.65, 9.886, 10.183], [1.772, 0.927, 12.223], [0.174, 4.78, 10.327], [2.785, 1.462, 9.684], [8.119, 8.877, 11.419], [3.34, 8.084, 18.544], [0.79, 5.886, 16.22], [10.054, 8.608, 18.919], [1.129, 7.148, 21.985], [1.724, 6.984, 19.649], [4.794, 4.396, 19.438], [8.129, 5.782, 23.461], [9.879, 4.483, 23.09], [4.632, 1.899, 21.988], [4.632, 5.78, 23.458], [7.845, 8.41, 18.324], [9.656, 2.732, 17.601], [9.544, 3.508, 19.355], [0.318, 6.902, 18.048], [6.377, 9.732, 23.087], [6.382, 4.486, 23.088], [6.398, 1.718, 17.731], [4.815, 2.892, 18.026], [6.378, 8.259, 21.696], [0.561, 4.828, 18.776], [1.128, 1.897, 21.99], [3.233, 6.041, 17.704], [1.128, 8.588, 23.51], [8.127, 0.53, 23.465], [6.633, 0.611, 19.384], [9.81, 0.0, 19.432], [9.877, 9.734, 23.088], [2.88, 3.009, 21.704], [9.879, 3.009, 21.702], [8.126, 8.589, 23.508], [4.633, 3.339, 23.515], [3.812, 1.204, 17.384], [8.759, 0.08, 17.681], [4.576, 7.043, 19.844], [4.78, 3.597, 14.045], [4.626, 0.53, 23.46], [9.879, 8.259, 21.698], [2.879, 8.26, 21.698], [5.841, -0.489, 13.683], [8.129, 7.147, 21.983], [2.798, 5.112, 19.387], [8.033, 9.723, 19.953], [4.628, 7.148, 21.984], [2.88, 4.483, 23.09], [0.834, 1.613, 19.78], [1.13, 5.778, 23.459], [8.374, 1.782, 19.889], [6.392, 5.719, 19.401], [0.701, 1.464, 15.924], [1.707, 8.011, 17.226], [2.535, 6.758, 15.812], [4.18, 8.337, 16.618], [8.13, 3.34, 23.515], [5.443, 4.068, 16.585], [9.876, 5.73, 21.503], [7.34, 1.086, 15.153], [8.129, 1.897, 21.99], [2.706, 3.239, 18.469], [1.128, 3.337, 23.518], [2.872, 0.481, 21.504], [9.099, 7.357, 16.948], [2.879, 5.732, 21.504], [9.875, 0.481, 21.505], [2.773, 1.136, 19.181], [4.629, 8.588, 23.511], [6.376, 0.482, 21.504], [9.124, 1.346, 16.104], [4.705, 1.595, 19.85], [1.126, 0.529, 23.462], [6.381, 5.731, 21.5], [6.382, 3.01, 21.701], [2.878, 9.735, 23.088], [7.88, 7.091, 19.842], [3.698, 8.674, 12.78], [2.474, 9.762, 19.046], [2.748, 4.258, 13.128], [1.232, 0.234, 14.288], [8.01, 10.347, 13.481], [7.004, 8.681, 15.908], [6.498, 6.784, 17.726], [9.589, 9.86, 15.068], [6.036, 9.567, 18.287], [5.685, 2.437, 12.384], [1.859, 8.492, 14.673], [5.492, 0.088, 16.159], [0.858, 3.656, 16.376], [8.791, 8.241, 15.413], [8.498, 7.784, 13.64], [7.868, 4.413, 19.197], [6.394, 7.017, 12.159], [3.562, 0.334, 14.426], [5.71, 7.379, 16.211]]}, "run_times": ["melt and quench of 2 cells with the learned potential PET-MAD, 64 runs (164 atoms): 2,831 to 5,038 s each on 4 vCPUs (AMD EPYC, Intel Xeon).", "r²SCAN relaxation, 128 runs (164 atoms): 103 to 878 s each on 16 vCPUs (AMD EPYC, Intel Xeon).", "HSE06 single point, 4 runs (164 atoms): 434 to 702 s each on 16 vCPUs (AMD EPYC, Intel Xeon)."]}